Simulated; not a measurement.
{"formula": "FrLiMoO4", "space_group": "F-43m", "property": "effective masses", "method": {"name": "r²SCAN+U without spin–orbit coupling or phonons, as the bare bands' conductivity masses, averaged over each edge's carriers at 300 K", "program": "The DFT code and BoltzTraP2 26.3.1", "known_error": "We have no test on bands as narrow as its holes', whose masses depend strongly on the functional and the U, and whose real carriers often hop as small polarons."}, "notes": ["The distance to the next band is the least at one k-point, among the states within 0.1 eV of the edge.", "The remaining notes are on the crystal's structure and ground state.", "Nearly all the compounds of Fr from which the hull is built are copies of like elements' compounds, so a missing competing phase is likelier than usual.", "In our tests on oxides, the gap in r²SCAN with a U missed measured ones by 0.5 eV on average, and was about as often too wide as too narrow."], "caution": "Some of these results are doubtful; see the notes after them.", "structure": {"cell": {"a": 8.448}, "sites": [["Fr", "4a", 0, 0, 0], ["Li", "4c", 0.25, 0.25, 0.25], ["Mo", "4b", 0.5, 0.5, 0.5], ["O", "16e", 0.3794, 0.3794, 0.3794]], "relaxed_in": "r²SCAN+U (U = 2.7 eV on Mo)", "starting_structure": "a guess, made by putting other elements into another crystal's structure, with its cell estimated from like compounds, by learned potentials and a fit to DFT's volumes"}, "values": {"electron_mass_mₑ": 2.6, "electron_density_of_states_mass_mₑ": 5.4, "effective_density_of_conduction_states_at_300_K_per_cm3": 3.1e+20, "conduction_bottom_at": "X", "distance_to_the_next_conduction_band_eV": 0.07, "hole_mass_mₑ": 4.2, "hole_density_of_states_mass_mₑ": 17, "effective_density_of_valence_states_at_300_K_per_cm3": 1.8e+21, "valence_top_at": "L", "distance_to_the_next_valence_band_eV": 0.0}, "ground_state": {"method": "r²SCAN+U", "program": "dft", "energy_above_hull_meV_per_atom": 0, "magnetic_order": "none"}, "notes_on_the_results": {"notes": ["HSE06 puts the conduction bottom at Γ, so the electrons' masses may differ from these.", "HSE06 puts the valence top at Γ, so the holes' masses may differ from these."]}, "run_times": {"this_property": ["r²SCAN+U single point with band energies, 3 runs (7 atoms, 7×7×7 k-mesh): from 19 s (bands at 20 k-points) to 39 s (bands at 124 k-points) on 4 vCPUs (Intel Xeon), summing to 90 s.", "r²SCAN+U single point with band energies, 2 runs (7 atoms, 7×7×7 k-mesh, bands at 320 k-points): 24 to 25 s each on 16 vCPUs (Intel Xeon).", "BoltzTraP2, band interpolation and Boltzmann transport (7 atoms, 8 bands, 211 irreducible k-points): 6 s on 4 vCPUs (AMD EPYC).", "Together these used 19 vCPU-minutes."]}}